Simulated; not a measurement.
{"material": "amorphous SiO₂/largely crystalline HfO₂ with an oxide layer of 50% Tb and 50% W", "family": "dipole layers between amorphous silica and largely crystalline hafnia", "design": {"dopant": "W", "codopant": "Tb", "share": 50}, "added_cations_1e14_per_cm2": {"Tb": 3.63, "W": 3.63}, "method": "Learned potentials made this structure. NEP89 quenched the two films, and PET-MAD relaxed them, and then, with every mass set to 25 u, melted the middle of the stack at 5000 K, held it at 3200 K for 4.5 ps, cooled it to 1400 K in 9 ps and then to 100 K, and relaxed it. r²SCAN in our DFT code at 500 eV (PAW, Γ point, dipole correction) then relaxed it for up to 12 steps, towards 0.12 eV/Å. Atoms tagged 0 stayed where the potentials put them, and those tagged 2 moved as one body. The undoped stacks' and crystalline oxides' values were calculated beforehand in our DFT code, with the same PAW files. A threshold shift is the vacuum step of a blank, which is the same stack with a layer of HfO₂, less this stack's. The learned potential is poor for open 4f shells, so it melted Y in place of Tb, and only the DFT relaxation tells the two apart. There Tb is trivalent, with its 4f electrons held in the core, so their levels are left out of the gap.", "check_against_measurements": "This method missed its check: for six elements, differences between mean shifts were 0.32 V off, where 0.25 was allowed and predicting no change gives 0.44. That supports a large change's direction, and not its size. The other quantities are unchecked. No measured shift was compared for Tb. No measured shift was compared for W.", "limits": "There is no silicon channel, gate metal or fixed charge, and the layer was put at the interface by hand. The potentials have no explicit long-range electrostatics. PET-MAD's energies favour large dipoles more than r²SCAN's do, so it probably exaggerates differences between layers. The slab's free faces can set its gap. The melt's height is fixed by an assumed volume for each oxide, which the added thickness mostly repeats.", "note": "This is one small glass. Its step scatters from glass to glass by 0.6 to 1.2 V, depending on the layer, so only the mean of many is a prediction. A state's shares are as our DFT code divides it among the atoms, and another division would give other shares.", "caution": "Some of these results are doubtful; see the notes after them.", "zero_of_the_shifts": "The blank only adds HfO₂ to HfO₂, which should shift nothing, yet its vacuum step lies 0.26 ± 0.05 V from that of the stack with no layer, for an unknown cause. So the zero of these shifts is unsure by about that much, and those from the blank were mostly more negative than the measured ones. This layer's mean shift is negative from the blank and positive from the stack with no layer, so the calculation doesn't show which way it moves a threshold.", "threshold_shift_of_all_cells_V": {"mean": -0.208, "standard_error": 0.063, "cells": 125, "mean_from_the_stack_with_no_layer": 0.048}, "r2SCAN": {"vacuum_step_hafnia_less_silica_eV": -2.13, "slab_gap_eV": 2.86, "highest_filled_state_shares": {"O": 0.94, "Si": 0.04, "Hf": 0.0, "Tb": 0.01, "W": 0.0}, "lowest_empty_state_shares": {"O": 0.4, "Si": 0.0, "Hf": 0.14, "Tb": 0.02, "W": 0.44}, "threshold_shift_V": 0.61, "largest_force_left_eV_per_angstrom": 0.093, "dopants": {"Tb": {"effective_coordination_number": 5.72, "oxygen_bond_angstrom": 2.315, "share_of_its_oxygens_on_Si": 0.3, "share_of_its_oxygens_on_Hf": 0.65}, "W": {"effective_coordination_number": 4.2, "oxygen_bond_angstrom": 1.816, "share_of_its_oxygens_on_Si": 0.22, "share_of_its_oxygens_on_Hf": 0.56}}, "Si_O_Si_bridges": 42, "oxygens_on_one_Si": 12, "O_O_bonds": 0}, "structure_from_the_learned_potentials": {"cell_angstrom": [10.5, 10.5, 30.0], "elements": "O Si O Si O O O Si O O Si Si O O Si Si O Si O Si O O O O O O Si O O Si Si O Si O O O O O O O O O Si O Si Si Si Si O O O O O O O O Si Si O O O O Si Si O O Si O O O O Si O O Hf O Hf O O O O O O O Hf Hf O Hf O O O O O O O O O O O Hf O Hf O O O Hf Hf O Hf O Hf O O O O Hf O O O O O Hf Hf Hf O Hf O Hf O O O O O Hf Hf O Hf Hf Hf O Hf O Hf O O O O O O O O Tb O Tb W O Tb O O O W Tb O W O O O O O W", "tags": "10011010111001110001011000111001110010000001100101111000100010110011111012112111111111122212211122222221211122212221212122211111222121122221112211111111111111111111111111", "positions_angstrom": [[2.73, 1.897, 12.154], [8.084, 5.656, 6.559], [2.458, 1.23, 7.756], [1.509, 2.018, 11.101], [4.082, 6.113, 9.895], [4.621, 7.228, 5.464], [2.192, 2.855, 9.872], [8.967, 0.831, 7.144], [3.652, 7.015, 12.515], [4.24, 8.546, 10.424], [2.259, 4.932, 14.657], [7.81, 8.662, 6.761], [7.625, 8.585, 8.394], [8.303, 7.013, 10.374], [4.534, 7.105, 11.104], [5.298, 9.732, 10.218], [8.011, 5.58, 8.188], [2.859, 3.557, 5.726], [8.404, 7.239, 6.232], [9.263, 3.495, 11.629], [5.014, 1.647, 7.202], [8.954, 4.346, 12.932], [3.767, 5.515, 14.542], [6.356, 9.006, 6.129], [0.539, 3.223, 7.924], [4.599, 8.04, 7.928], [6.526, 2.852, 11.127], [9.323, 4.573, 10.345], [8.111, 2.37, 11.297], [5.016, 5.669, 5.878], [3.93, 6.607, 8.354], [5.491, 2.228, 12.289], [1.222, 7.394, 9.17], [1.441, 5.562, 13.364], [9.648, 1.973, 6.195], [4.716, 5.544, 7.456], [0.963, 0.574, 10.571], [10.43, 6.488, 8.912], [6.643, 5.344, 5.794], [5.637, 10.237, 8.718], [2.336, 6.854, 8.112], [2.965, 3.714, 7.338], [6.07, 1.26, 8.349], [7.403, 7.184, 17.01], [4.39, 6.941, 14.0], [10.417, 3.417, 6.405], [4.815, 8.59, 6.398], [7.996, 8.6, 9.979], [9.85, 0.458, 8.438], [6.795, 9.35, 10.768], [9.096, 1.824, 17.292], [0.244, 2.798, 11.717], [1.535, 7.22, 10.793], [3.967, 4.629, 5.132], [7.546, 1.38, 7.702], [0.984, 8.976, 9.004], [4.216, 1.225, 12.251], [3.644, 0.997, 6.613], [3.87, 9.921, 6.183], [9.304, 4.615, 6.175], [1.6, 0.618, 14.678], [1.226, 3.705, 5.423], [9.022, 5.849, 9.431], [0.23, 5.386, 16.628], [8.76, 9.914, 6.356], [3.258, 1.998, 5.367], [0.051, 10.145, 9.62], [4.88, 6.646, 16.874], [6.06, 2.256, 9.645], [4.082, 0.166, 13.487], [9.349, 9.388, 10.404], [2.073, 2.758, 8.29], [5.242, 9.482, 17.372], [3.199, 9.12, 23.047], [0.488, 2.234, 15.582], [10.047, 3.955, 16.22], [1.447, 8.006, 23.332], [1.464, 7.693, 21.163], [8.237, 0.264, 20.846], [2.856, 10.167, 19.393], [8.01, 9.974, 17.865], [8.144, 5.436, 19.871], [4.942, 2.513, 21.282], [3.463, 7.336, 18.97], [3.423, 1.254, 20.646], [3.026, 6.615, 20.76], [10.234, 9.933, 16.647], [10.198, 0.093, 24.435], [8.446, 4.191, 24.861], [4.945, 4.19, 24.868], [1.76, 5.033, 20.493], [8.449, 1.385, 24.81], [1.449, 9.445, 24.859], [10.424, 10.437, 19.538], [4.821, 7.751, 21.2], [10.207, 2.969, 19.418], [10.196, 9.121, 23.046], [8.446, 9.443, 24.861], [4.946, 6.634, 24.811], [3.198, 5.34, 24.437], [10.194, 1.344, 22.85], [3.199, 0.09, 24.438], [1.444, 6.635, 24.804], [8.416, 2.72, 21.264], [1.443, 1.386, 24.807], [10.002, 1.487, 20.756], [8.497, 9.232, 19.619], [5.235, 5.479, 19.742], [6.697, 0.091, 24.437], [3.2, 3.871, 23.046], [8.445, 2.755, 23.335], [6.004, 6.882, 14.277], [6.693, 3.872, 23.048], [3.199, 1.344, 22.855], [4.948, 9.442, 24.864], [1.236, 10.387, 17.946], [6.692, 6.594, 22.855], [1.536, 2.187, 20.999], [6.694, 9.122, 23.045], [6.748, 1.283, 16.073], [10.197, 6.593, 22.851], [8.446, 8.006, 23.335], [6.696, 5.34, 24.439], [9.109, 8.164, 16.782], [5.268, 0.34, 19.927], [6.09, 8.18, 16.004], [8.495, 7.772, 21.192], [4.658, 8.943, 19.175], [1.45, 4.193, 24.861], [3.198, 6.594, 22.853], [4.95, 1.385, 24.813], [3.374, 2.416, 19.069], [8.448, 6.632, 24.805], [1.631, 3.554, 19.161], [6.772, 6.648, 20.685], [10.198, 3.869, 23.046], [4.947, 8.004, 23.336], [1.449, 2.755, 23.334], [10.198, 5.341, 24.434], [9.92, 6.604, 15.988], [6.72, 1.666, 20.727], [1.58, 8.519, 13.579], [4.946, 2.754, 23.338], [6.696, 1.346, 22.853], [6.912, 2.406, 18.911], [5.998, 7.028, 11.604], [6.525, 4.424, 11.351], [2.931, 4.74, 18.026], [3.905, 0.924, 15.982], [5.475, 3.95, 17.333], [9.764, 7.904, 18.719], [5.229, 1.574, 17.669], [9.823, 7.205, 12.676], [8.545, 3.792, 18.301], [8.373, 0.588, 16.206], [7.82, 9.27, 15.459], [7.534, 5.949, 12.517], [4.103, 8.36, 14.834], [1.909, 3.369, 14.735], [1.7, 5.602, 16.011], [1.056, 7.185, 12.598], [10.215, 6.38, 20.341], [4.482, 0.42, 10.895], [3.062, 10.191, 15.056], [6.635, 8.25, 19.487], [1.33, 1.795, 17.386], [2.371, 9.379, 16.585], [0.206, 5.228, 18.268], [9.355, 1.239, 14.803], [4.597, 5.332, 18.011]]}, "structure_after_r2SCAN": {"cell_angstrom": [10.5, 10.5, 30.0], "elements": "O Si O Si O O O Si O O Si Si O O Si Si O Si O Si O O O O O O Si O O Si Si O Si O O O O O O O O O Si O Si Si Si Si O O O O O O O O Si Si O O O O Si Si O O Si O O O O Si O O Hf O Hf O O O O O O O Hf Hf O Hf O O O O O O O O O O O Hf O Hf O O O Hf Hf O Hf O Hf O O O O Hf O O O O O Hf Hf Hf O Hf O Hf O O O O O Hf Hf O Hf Hf Hf O Hf O Hf O O O O O O O O Tb O Tb W O Tb O O O W Tb O W O O O O O W", "tags": "10011010111001110001011000111001110010000001100101111000100010110011111012112111111111122212211122222221211122212221212122211111222121122221112211111111111111111111111111", "positions_angstrom": [[2.721, 1.843, 12.166], [8.084, 5.656, 6.559], [2.458, 1.23, 7.756], [1.523, 1.998, 11.087], [4.113, 6.072, 9.874], [4.621, 7.228, 5.464], [2.217, 2.843, 9.873], [8.967, 0.831, 7.144], [3.668, 6.816, 12.479], [4.238, 8.495, 10.461], [2.314, 4.694, 14.595], [7.81, 8.662, 6.761], [7.625, 8.585, 8.394], [8.297, 7.033, 10.369], [4.564, 7.039, 11.092], [5.265, 9.702, 10.196], [8.011, 5.58, 8.188], [2.859, 3.557, 5.726], [8.404, 7.239, 6.232], [9.254, 3.44, 11.637], [5.014, 1.647, 7.202], [8.949, 4.207, 12.989], [3.832, 5.259, 14.461], [6.356, 9.006, 6.129], [0.539, 3.223, 7.924], [4.599, 8.04, 7.928], [6.515, 2.771, 11.153], [9.25, 4.619, 10.421], [8.112, 2.317, 11.273], [5.016, 5.669, 5.878], [3.93, 6.607, 8.354], [5.501, 2.073, 12.294], [1.225, 7.394, 9.17], [1.48, 5.373, 13.335], [9.648, 1.973, 6.195], [4.716, 5.544, 7.456], [0.966, 0.56, 10.564], [10.43, 6.488, 8.912], [6.643, 5.344, 5.794], [5.637, 10.237, 8.718], [2.336, 6.854, 8.112], [2.965, 3.714, 7.338], [6.07, 1.26, 8.349], [7.496, 6.917, 16.947], [4.456, 6.689, 13.935], [10.417, 3.417, 6.405], [4.815, 8.59, 6.398], [7.98, 8.616, 9.979], [9.85, 0.458, 8.438], [6.763, 9.342, 10.768], [9.259, 1.511, 17.197], [0.253, 2.794, 11.662], [1.573, 7.175, 10.783], [3.967, 4.629, 5.132], [7.546, 1.38, 7.702], [0.984, 8.976, 9.004], [4.187, 1.12, 12.219], [3.644, 0.997, 6.613], [3.87, 9.921, 6.183], [9.304, 4.615, 6.175], [1.66, 0.383, 14.663], [1.226, 3.705, 5.423], [9.014, 5.866, 9.436], [0.347, 5.121, 16.602], [8.76, 9.914, 6.356], [3.258, 1.998, 5.367], [0.043, 10.141, 9.618], [4.973, 6.349, 16.807], [6.047, 2.234, 9.657], [4.062, -0.026, 13.383], [9.334, 9.4, 10.408], [2.073, 2.758, 8.29], [5.332, 9.172, 17.32], [3.314, 8.788, 22.995], [0.559, 1.954, 15.563], [10.152, 3.692, 16.216], [1.562, 7.673, 23.28], [1.594, 7.386, 21.115], [8.344, -0.037, 20.789], [2.971, 9.875, 19.322], [8.125, 9.682, 17.807], [8.24, 5.144, 19.796], [5.056, 2.201, 21.23], [3.581, 7.025, 18.92], [3.535, 0.945, 20.588], [3.142, 6.299, 20.709], [10.34, 9.641, 16.567], [10.312, -0.24, 24.383], [8.561, 3.858, 24.809], [5.06, 3.857, 24.816], [1.895, 4.716, 20.447], [8.564, 1.052, 24.758], [1.564, 9.112, 24.807], [10.527, 10.15, 19.479], [4.94, 7.425, 21.16], [10.31, 2.682, 19.37], [10.311, 8.788, 22.994], [8.561, 9.11, 24.809], [5.062, 6.3, 24.759], [3.313, 5.008, 24.385], [10.309, 1.01, 22.798], [3.314, -0.243, 24.386], [1.559, 6.302, 24.752], [8.525, 2.414, 21.219], [1.558, 1.053, 24.755], [10.113, 1.187, 20.693], [8.596, 8.938, 19.559], [5.355, 5.182, 19.667], [6.812, -0.242, 24.385], [3.314, 3.538, 22.994], [8.56, 2.422, 23.283], [6.071, 6.609, 14.232], [6.808, 3.539, 22.996], [3.314, 1.011, 22.803], [5.062, 9.109, 24.812], [1.333, 10.08, 17.876], [6.807, 6.262, 22.803], [1.646, 1.864, 20.947], [6.81, 8.789, 22.993], [6.862, 1.03, 16.015], [10.312, 6.26, 22.799], [8.561, 7.673, 23.283], [6.81, 5.007, 24.387], [9.21, 7.891, 16.732], [5.379, 0.043, 19.859], [6.185, 7.896, 15.933], [8.603, 7.462, 21.139], [4.764, 8.646, 19.11], [1.565, 3.86, 24.809], [3.313, 6.261, 22.801], [5.065, 1.052, 24.761], [3.493, 2.118, 19.03], [8.563, 6.299, 24.753], [1.745, 3.246, 19.102], [6.879, 6.352, 20.628], [10.313, 3.536, 22.994], [5.062, 7.671, 23.284], [1.564, 2.422, 23.282], [10.313, 5.008, 24.382], [10.003, 6.315, 15.967], [6.835, 1.366, 20.665], [1.697, 8.329, 13.605], [5.061, 2.421, 23.286], [6.81, 1.013, 22.801], [7.051, 2.079, 18.848], [6.021, 6.991, 11.614], [6.486, 4.336, 11.428], [3.033, 4.431, 17.956], [4.012, 0.613, 15.911], [5.578, 3.645, 17.288], [9.866, 7.615, 18.66], [5.319, 1.277, 17.614], [9.922, 7.077, 12.657], [8.649, 3.493, 18.211], [8.469, 0.299, 16.109], [7.91, 8.998, 15.389], [7.603, 5.866, 12.485], [4.209, 8.121, 14.76], [1.951, 3.134, 14.709], [1.802, 5.368, 15.969], [1.153, 7.025, 12.59], [10.319, 6.069, 20.277], [4.393, 0.389, 10.814], [3.122, 9.918, 14.973], [6.739, 7.95, 19.435], [1.447, 1.5, 17.361], [2.457, 9.087, 16.507], [0.349, 4.955, 18.239], [9.433, 0.963, 14.714], [4.698, 5.034, 17.944]]}, "notes_on_the_results": {"known_limit": "Where our DFT code holds a lanthanide's 4f shell in the core, it uses pslibrary's PAW files with an added f projector. That projector was set by agreement with VASP, so a repeat in VASP isn't wholly independent. "}, "run_times": ["melt and quench of 2 cells with the learned potential PET-MAD, 64 runs (170 atoms): 2,822 to 5,839 s each on 4 vCPUs (AMD EPYC, Intel Xeon).", "r²SCAN relaxation in our DFT code, 128 runs (170 atoms): 163 to 1,241 s each on 16 vCPUs (AMD EPYC, Intel Xeon).", "HSE06 single point in our DFT code, 3 runs (170 atoms): 606 to 1,069 s each on 16 vCPUs (AMD EPYC, Intel Xeon)."]}